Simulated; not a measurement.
{"formula": "Ba2SrPd4Bi3", "space_group": "P-4m2", "property": "electric field gradients and quadrupole couplings", "method": {"name": "r²SCAN+rVV10", "program": "our DFT code", "known_error": "In our tests on 74 crystals, 83 quadrupole couplings of various elements lay typically 10% from the measured ones, and within 25% four times in five, though small ones can be far off."}, "notes": ["The gradients are for atoms at rest. Vzz is the tensor's principal value of largest size. A coupling is the size of eQVzz/h, for the isotope's tabulated quadrupole moment Q (Stone, IAEA, INDC(NDS)-0833, 2021, and for Bi arXiv:2503.19488). A site's number counts its element's sites in the structure's order. The gradients are calculated with harder PAW data than usual, which can change the gradients at elements other than Bi by about a tenth.", "Spin–orbit coupling is left out, which can move the gradients at and beside Bi. In our tests it moved some heavy elements' by next to nothing, and Bi's in Bi₂Se₃ by over half."], "caution": "Some of these results are doubtful; see the notes after them.", "values": {"sites": {"Ba": {"Vzz_1e21_V_per_m2": -4.07, "asymmetry": 0.88, "isotope": "137Ba", "quadrupole_coupling_size_MHz": 23.2, "highest_NQR_line_MHz": 13.0}, "Sr": {"Vzz_1e21_V_per_m2": 9.36, "asymmetry": 0.0, "isotope": "87Sr", "quadrupole_coupling_size_MHz": 69.0, "highest_NQR_line_MHz": 11.5}, "Pd1": {"Vzz_1e21_V_per_m2": 3.23, "asymmetry": 0.0, "isotope": "105Pd", "quadrupole_coupling_size_MHz": 51.5, "highest_NQR_line_MHz": 15.4}, "Pd2": {"Vzz_1e21_V_per_m2": 1.43, "asymmetry": 0.0, "isotope": "105Pd", "quadrupole_coupling_size_MHz": 22.7, "highest_NQR_line_MHz": 6.82}, "Pd3": {"Vzz_1e21_V_per_m2": 16.9, "asymmetry": 0.28, "isotope": "105Pd", "quadrupole_coupling_size_MHz": 270, "highest_NQR_line_MHz": 79.8}, "Bi1": {"Vzz_1e21_V_per_m2": 26.3, "asymmetry": 0.0, "Vzz_axis": "along c", "isotope": "209Bi", "quadrupole_coupling_size_MHz": 268, "highest_NQR_line_MHz": 44.7}, "Bi2": {"Vzz_1e21_V_per_m2": -11.2, "asymmetry": 0.11, "Vzz_axis": "at right angles to c", "isotope": "209Bi", "quadrupole_coupling_size_MHz": 115, "highest_NQR_line_MHz": 19.1}}}, "structure": {"cell": {"a": 4.864, "c": 11.368}, "sites": [["Ba", "2g", 0, 0.5, 0.2748], ["Sr", "1a", 0, 0, 0], ["Pd", "1c", 0.5, 0.5, 0.5], ["Pd", "1d", 0, 0, 0.5], ["Pd", "2g", 0, 0.5, 0.8574], ["Bi", "1b", 0.5, 0.5, 0], ["Bi", "2g", 0, 0.5, 0.6188]], "relaxed_in": "r²SCAN+rVV10", "starting_structure": "a calculated one from the Alexandria database"}, "ground_state": {"method": "r²SCAN+rVV10", "program": "our DFT code", "energy_above_hull_meV_per_atom": 40, "magnetic_order": "none"}, "notes_on_the_results": {"notes": ["By Löwdin's projections, Bi1's p orbital along the axis of Vzz holds 1.15 electrons, and the two across it 1.25 each on average; Bi2's p orbital along the axis of Vzz holds 1.19 electrons, and the two across it 1.13 each on average. These counts move charge from anions to cations, so they compare only between sites with like neighbours, and to about 0.03 electron. In our tests an imbalance of under 0.2 electron followed the gradient poorly.", "The gradient at Pd1, Pd2 and Pd3 is what is left of large parts that cancel. In our repeats of gradients over 0.3 × 10²¹ V/m² that passed our other checks, our DFT code's and VASP's sizes differed by over a quarter at 3 of 36 sites of Pd and 12 of 55 of Pt.", "At Ba, Sr, Pd1, Pd2 and Pd3, a coarser mesh of k-points may change the gradient by up to a quarter, or by 0.04 × 10²¹ V/m² where it is small.", "Where the asymmetry is near 1, Vzz's sign and axis say little."]}, "run_times": {"this_property": ["Our DFT code, r²SCAN+rVV10 single point with electric field gradients, 2 runs (10 atoms, 800 eV cutoff): 69 s (726 k-points) and 88 s (1,440 k-points) on 16 vCPUs (AMD EPYC).", "Our DFT code, r²SCAN+rVV10 single point (10 atoms, 294 k-points): 47 s on 4 vCPUs (AMD EPYC).", "Together these used 45 vCPU-minutes."]}}